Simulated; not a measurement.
{"title": "AlCH₃(g) → AlCH₃*, on H-covered AlN(000-1)", "sort": "adsorption of a growth species", "process": "epitaxy on AlN from the vapour, or its doping, pretreatment or contamination", "equation": "AlCH₃(g) → AlCH₃*", "surface": "H-covered AlN(000-1): the face that ends in N. Three top atoms in four bear H. In the equation, * marks a group on the surface.", "molecules": ["monomethylaluminium"], "series": [{"series": "adsorption of a growth species, as the reaction changes (crystal: AlN; face: (000-1); cover: H; with one top atom in four uncovered)", "what_changes": "the reaction", "here": "AlCH₃(g) → AlCH₃*"}, {"series": "adsorption of a growth species, as the crystal changes (reaction: AlCH₃(g) → AlCH₃*; face: (000-1); cover: H; with one top atom in four uncovered)", "what_changes": "the crystal", "here": "AlN"}, {"series": "adsorption of a growth species, as the face changes (reaction: AlCH₃(g) → AlCH₃*; crystal: AlN; cover: H)", "what_changes": "the face", "here": "(000-1), with one top atom in four uncovered"}], "method": {"slab": "The slab has 8 atomic layers, and was built at the bulk's r²SCAN+rVV10 lattice constants. Its lowest two layers are held, as is the underside's ending of H on three dangling bonds in four and NH₃ on the fourth. The top's reconstruction and cover were chosen, and weren't tested against others. For this record DFT relaxed all but the 45 held atoms of the slab's 126 (Al₄₈N₅₁H₂₇), in a periodic cell of 10.75 by 10.75 Å at 120° (1.00 nm²) that is 27.5 Å high. Any DFT that went into making the slab beforehand, as for its lattice constants, was done in our DFT code, another plane-wave PAW code.", "dft": "Plane-wave PAW DFT in VASP 6.6.1, with a cutoff of 500 eV, a 2×2 mesh of k-points shifted from Γ by 0.5 and 0.5 of a step, Gaussian smearing of 0.02 eV and a dipole correction. Each gas is one molecule in a box, at the same cutoff. The PAW datasets are VASP's Al, C_GW_new, H_GW and N_GW_new, whose projectors are applied in real space on slabs. Structures were converged on r²SCAN+rVV10's own forces, to 0.03 eV/Å unless a doubt says otherwise, by our optimiser, in which a learned potential only chooses the next point. Each energy is then a single point from a fresh start, with its total moment held at a whole number. Where a closed shell on a slab had orbitals that polarise easily, or a narrow gap, a start with opposed moments was tried too, and a triplet if that won, if the gap was narrow or, in r²SCAN+rVV10, if one atom had filled and empty levels close together. A molecule with a small gap was tried at other total moments. Other methods began from r²SCAN+rVV10's moments, and on a slab kept an open shell's total. The lowest state is given, and that search can miss a lower one. The values in HSE06-D3(BJ), rev-vdW-DF2 and RPBE are such single points on r²SCAN+rVV10's structures, and not those methods' own minima or saddles. RPBE has no dispersion term, so can put a state that dispersion binds, as it does a large adsorbed molecule, far too high. Short launches in RPBE start each run, seed its spins, and print the charges of r²SCAN+rVV10's orbitals, which they then hold still. Their energies and forces, of which VASP can warn, aren't used.", "search": "Where a state's sites or forms were searched, that was done with the potential PET-MAD (PET-MAD-S 1.6, learned from r²SCAN without spin), with D3(BJ) added. DFT relaxed the lowest few, and its lowest is given, passing over any that were seen to have split or swapped atoms. A lower form may exist."}, "known_errors": ["This sort of step hasn't been checked against measurements. Where 17 of our saddles' energies from the gas were set against experiments, mostly for small molecules on silicon and metals, r²SCAN+rVV10 was off by 0.38 eV on average (70% of their mean size), and too low in 16. On the same structures the error was 0.30 eV (55%) in rev-vdW-DF2, 0.28 eV (51%) in RPBE. These checks, and any counts of repeated searches, are from calculations in our DFT code, another code. On our DFT code's structures for 81 cases, VASP's barriers and energies differed from that code's by a mean 0.016 eV in r²SCAN+rVV10 (1.4% of their mean size), by 0.009 eV or less in HSE06-D3(BJ) and RPBE (under 1%), and by 0.031 eV in rev-vdW-DF2 (3%). In the 38 quickest of 64 cases that were repeated whole, r²SCAN+rVV10's values differed by a median 0.013 eV (1%). But three of those searches ended with another path or site, and had values up to fourfold, or 1.5 eV, apart.", "In our DFT code, a finer k-mesh moved barriers and reaction energies by under 0.01 eV on average (under 1%), and by 0.17 eV at most.", "Energies are electronic ones, extrapolated to no smearing, with no zero-point, thermal or entropy terms and no spin–orbit coupling. They hold for this slab and coverage, and the slab's size wasn't varied for this case."], "doubts": ["Some of these results are doubtful; see the notes after them."], "values": [{"quantity": "adsorption energy", "definition": "The energy with the molecule in the lowest place that was found, less that of the surface and the molecule apart, so it's negative where it binds. No path from the gas was calculated. Forms in which it takes a covering atom from the surface, which can lie lower, were passed over.", "eV": {"r²SCAN+rVV10": -1.69, "HSE06-D3(BJ)": -1.76, "rev-vdW-DF2": -1.5, "RPBE": -0.83}, "agreement": "The slab's 3 methods with dispersion agree on the sign, and span 0.26 eV, or 15% of r²SCAN+rVV10's value. RPBE, without dispersion, has the same sign as r²SCAN+rVV10."}], "notes": ["HSE06-D3(BJ)'s exact exchange is on VASP's coarser grid (PRECFOCK = Fast). "], "states": {"about": "All of these are r²SCAN+rVV10's, unless a key names another method. An atom's number is its place in the cell, and a bonded neighbour is any atom within about 1.3 times the sum of the covalent radii, which at a saddle can be a mere contact. A slab's gap and edges are those of the whole thin slab at its k-points, surface states and underside included, so they aren't the material's own. Those points omit Γ, so they can overstate even the slab's gap, and serve only to compare states. Where a molecule has no bound empty level, its LUMO is a state of its box. The dipole is the whole cell's, and is positive where its positive end is on top. Bader's charges are from VASP's smooth valence density, in basins that critic2 found, and in tests lay up to 0.23 e from those of our DFT code (about 6% of Si's, and 10% of H's). ", "each": [{"state": "the surface", "formula": "Al₄₈N₅₁H₂₇", "forms_relaxed_by_dft": 1, "gap_eV": {"r²SCAN+rVV10": 3.58, "HSE06-D3(BJ)": 4.04}, "band_edges_from_the_vacuum_eV": {"r²SCAN+rVV10": {"highest_filled": -4.27, "lowest_empty": -0.69}, "HSE06-D3(BJ)": {"highest_filled": -4.78, "lowest_empty": -0.74}}, "dipole_e_Å": 1.01}, {"state": "AlCH₃ in the gas", "formula": "AlCH₃", "bonded_neighbours_Å": {"Al1": "C2 1.98", "C2": "H3 1.10, H5 1.10, H4 1.10, Al1 1.98"}, "bader_charges_e": {"Al1": 0.78, "C2": -0.66}, "homo_lumo_gap_eV": {"r²SCAN+rVV10": 2.9, "HSE06-D3(BJ)": 3.47}}, {"state": "AlCH₃ on the surface", "formula": "Al₄₉CH₃₀N₅₁", "forms_relaxed_by_dft": 5, "bonded_neighbours_Å": {"Al127": "N10 1.98, C128 2.03", "C128": "H130 1.10, H129 1.10, H131 1.10, Al127 2.03"}, "bader_charges_e": {"Al127": 0.92, "C128": -0.64}, "gap_eV": {"r²SCAN+rVV10": 1.71, "HSE06-D3(BJ)": 2.24}, "band_edges_from_the_vacuum_eV": {"r²SCAN+rVV10": {"highest_filled": -3.88, "lowest_empty": -2.16}, "HSE06-D3(BJ)": {"highest_filled": -4.11, "lowest_empty": -1.87}}, "dipole_e_Å": 0.22, "positions_Å": "N10 1.79 6.20 16.40; Al127 2.00 6.34 18.36; C128 0.63 5.08 19.16; H129 0.54 4.04 18.81; H130 0.82 5.02 20.24; H131 -0.38 5.53 19.08"}]}, "notes_on_the_results": {"doubts": ["As DFT relaxed the state “AlCH₃ on the surface”, N7–Al127 and N11–Al127 parted."]}, "run_times": ["relaxations with the learned potential PET-MAD and D3(BJ) (131 atoms): 164 s on 8 vCPUs (AMD EPYC).", "r²SCAN+rVV10 relaxation in VASP, with the learned potential PET-MAD choosing the steps, 6 runs (126 to 131 atoms): 495 to 3,538 s each on 32 vCPUs (AMD EPYC, Intel Xeon).", "r²SCAN+rVV10 single point in VASP, after a rough start in RPBE, 6 runs (126 to 131 atoms): 305 to 579 s each on 32 vCPUs (AMD EPYC, Intel Xeon).", "rev-vdW-DF2 single point in VASP, after a rough start in RPBE, 2 runs (126 to 131 atoms): 296 to 379 s each on 16 vCPUs (AMD EPYC, Intel Xeon).", "RPBE single point in VASP, after a rough start in RPBE, 2 runs (126 to 131 atoms): 191 to 197 s each on 16 vCPUs (AMD EPYC).", "HSE06-D3(BJ) single point in VASP, after a rough start in RPBE, 2 runs (126 to 131 atoms): 1,791 to 3,147 s each on 32 vCPUs (AMD EPYC).", "r²SCAN+rVV10 relaxation of a molecule in VASP, with the learned potential PET-MAD choosing the steps (5 atoms): 124 s on 8 vCPUs (AMD EPYC).", "r²SCAN+rVV10 single point of a molecule in VASP, after a rough start in RPBE (5 atoms): 169 s on 8 vCPUs (AMD EPYC).", "rev-vdW-DF2 single point of a molecule in VASP, after a rough start in RPBE (5 atoms): 122 s on 8 vCPUs (Intel Xeon).", "RPBE single point of a molecule in VASP, after a rough start in RPBE (5 atoms): 47 s on 8 vCPUs (Intel Xeon).", "HSE06-D3(BJ) single point of a molecule in VASP, after a rough start in RPBE (5 atoms): 81 s on 8 vCPUs (AMD EPYC)."]}